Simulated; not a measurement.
{"material": "Ta(110) on LiTaO₃(11−20) (lithium niobate structure)", "family": "metal films on oxides and halides", "design": {"metal": "Ta(110)", "substrate": "LiTaO3(11-20)"}, "interface": "Ta(110) on LiTaO₃(11−20) (lithium niobate structure)", "metal_structure": "bcc", "model": "A clean film on a clean face, at 0 K. It is strained to a common cell with at least six of its atoms to a layer, and never to a smaller one or a multiple of that, even where the two lattices match, so it usually meets the face at many different sites. The work of adhesion is the work to part them, or twice the metal's surface energy if that is less. The contact angle follows from it by the Young–Dupré equation.", "method": "r²SCAN+rVV10 with PAW, in the DFT code. The learned potential PET-MAD searched for the face's reconstruction and the film's placing, and DFT relaxed the lowest that it found, with the ceramic's lower half held and the film's outer layers rigid. There is no dipole correction. The search had left different reconstructions on the slab's top and its underside, and the film was laid on each. The first is the top's, and the second is the underside's, copied to the top. The work is counted from the more stable interface, which is the first, to the lower of the two bare slabs and of the two free films. The structures, the distances and the work before the sides relax are that interface's. The ceramic's surface energy is that of a slab with the lower of those two reconstructions on both sides, by r²SCAN+rVV10, with its own PAW datasets and a smooth cutoff centred on 540 eV. The metal's surface energy is for the film's own strain, by r²SCAN+rVV10, with its own PAW datasets and a smooth cutoff centred on 330 eV. The crystal was strained in the plane as the film is, and its planes' spacing was relaxed. A slab of eight such planes, with one cell in the plane and so no room to reconstruct, was relaxed, and counted from that crystal. With no strain that method gives 2.85 J/m², against 2.86 at 450 eV in the DFT code. Each material's crystal and the ceramic's surface energy were calculated once beforehand, and aren't among this design's timed runs. The crystals are from the DFT code.", "check_against_measurements": {"summary": "The work of adhesion was compared with published wetting, mostly read at second hand (Harding 1970, Ogino 1973, Li 1992, Gladkikh 2015, and others). Nearly all is of liquid drops, whose works were divided by 0.78, the median ratio of the liquids' measured tensions to the calculated surface energies. On 46 pairs, changes were 0.73 J/m² off, against 0.84 for predicting none, but changes of substrate alone were no better than predicting none, and Fe, Co and Ni on silica came out about 1 J/m² too low. So the least change is supported only for a change of metal. A single contact angle, fitted to all pairs, does better, at 0.60. Pairs that reacted in the laboratory were left out, though some are allowed here, such as Ti on MgO. The angle was not scored, and the height and the barrier are unchecked. Three pairs that were found later, on Y₂O₃ and BaTiO₃, were missed by 0.4 to 0.6 J/m², and leave those figures nearly as they are. Only 16 of the listed crystals were compared, so the rest are unchecked, as are films of Sb, Bi and compounds.", "properties": {"work of adhesion": {"bar": "missed, with an error in a change of 0.73 J/m² where at most 0.45 was allowed, and 73% of signs right where 80% were needed", "least_change_taken_as_resolved": "0.8 J/m²"}}, "failed": {"a work of adhesion's change between two substrates": "an error in a change of 0.68 J/m², against a bar of 0.45 and 0.60 for predicting no change"}}, "warnings": ["There is no Hubbard U, and no spin unless the metal is a magnet, so electrons that pass to the oxide's cations are poorly described."], "caution": "Some of these results are doubtful; see the notes after them.", "work_of_adhesion_J_per_m2": 2.27, "work_to_part_J_per_m2": 2.27, "work_to_part_before_sides_relax_J_per_m2": 5.15, "work_to_part_by_PET_MAD_J_per_m2": null, "given_back_as_sides_relax_J_per_m2": null, "contact_angle_degrees": 102, "metal_surface_energy_J_per_m2": 2.84, "ceramic_surface_energy_mean_of_both_faces_J_per_m2": 1.48, "first_layer_above_highest_ceramic_atom_angstrom": 1.3, "first_layer_to_nearest_ceramic_atom": {"Ta–O": {"least_angstrom": 1.95, "mean_angstrom": 2.15, "film_atoms": 10, "film_atoms_near_the_least": 10, "near_means_within_angstrom": 0.35}, "Ta–Li": {"least_angstrom": 2.97, "mean_angstrom": 3.19, "film_atoms": 10, "film_atoms_near_the_least": 8, "near_means_within_angstrom": 0.35}, "Ta–Ta": {"least_angstrom": 2.85, "mean_angstrom": 3.07, "film_atoms": 10, "film_atoms_near_the_least": 9, "near_means_within_angstrom": 0.35}}, "in_the_top_angstrom_of_a_cell_of_the_bare_face": "3 O, 2 Li and 1 Ta, for the reconstruction under the film", "area_angstrom2": 81.3, "film_principal_strains": [0.0484, 0.0099], "angle_as_laid_between_film_shortest_in_plane_bond_and_face_shortest_repeat_degrees": 14.9, "k_mesh": [3, 3, 1], "electron_barrier_with_HSE06_edges_eV": 1.17, "ceramic_HSE06_gap_on_its_mesh_eV": 5.5, "barrier_range_over_the_middle_atoms_eV": 0.93, "barrier_definition": "The bulk's HSE06 conduction edge, lined up on the electrostatic potential at the slab's middle atoms, less the slab's r²SCAN+rVV10 Fermi level. The range is the span of those atoms' line-ups. That span is between single sites of a thin, relaxed slab, and isn't the mean's error. In 173 test designs the innermost atoms alone moved the mean by at most about 0.25 eV.", "crystals": ["LiTaO₃ is indexed in R3c, with a = 5.116 Å, c = 13.763 Å, as DFT relaxed it. It started from the Crystallography Open Database's entry 2101846, which PET-MAD relaxed first."], "structure_relaxed_by_PET_MAD": {"cell_angstrom": [[-6.998, 5.435, 0.0], [-7.961, -5.435, 0.0], [0.0, 0.0, 29.965]], "elements": ["O", "O", "O", "O", "O", "O", "Li", "Li", "Li", "Li", "Ta", "Ta", "Ta", "Ta", "O", "O", "O", "O", "O", "O", "O", "O", "O", "O", "O", "O", "Li", "Li", "Li", "Li", "Ta", "Ta", "Ta", "Ta", "O", "O", "O", "O", "O", "O", "O", "O", "O", "O", "O", "O", "Li", "Li", "Li", "Li", "Ta", "Ta", "Ta", "Ta", "O", "O", "O", "O", "O", "O", "O", "O", "O", "O", "O", "O", "Li", "Li", "Li", "Li", "Ta", "Ta", "Ta", "Ta", "O", "O", "O", "O", "O", "O", "Ta", "Ta", "Ta", "Ta", "Ta", "Ta", "Ta", "Ta", "Ta", "Ta", "Ta", "Ta", "Ta", "Ta", "Ta", "Ta", "Ta", "Ta", "Ta", "Ta", "Ta", "Ta", "Ta", "Ta", "Ta", "Ta", "Ta", "Ta", "Ta", "Ta", "Ta", "Ta", "Ta", "Ta", "Ta", "Ta", "Ta", "Ta", "Ta", "Ta"], "positions_angstrom": [[-5.466, 0.146, 5.868], [-12.945, 0.146, 5.868], [-8.052, -0.55, 6.548], [-7.571, 4.885, 6.548], [-7.205, 2.365, 6.185], [-7.687, -3.07, 6.185], [-6.702, -1.518, 5.5], [-6.221, 3.917, 5.5], [-11.514, -0.266, 7.16], [-4.035, -0.266, 7.16], [-8.926, -2.094, 7.436], [-8.445, 3.341, 7.436], [-6.665, 0.72, 7.097], [-7.146, -4.715, 7.097], [-10.702, -1.953, 7.128], [-3.223, -1.953, 7.128], [-13.277, -0.723, 8.332], [-5.798, -0.723, 8.332], [-8.872, -3.904, 8.319], [-8.391, 1.531, 8.319], [-8.604, -1.261, 9.078], [-8.123, 4.174, 9.078], [-5.748, 1.802, 8.541], [-6.229, -3.633, 8.541], [-3.409, 0.478, 9.152], [-10.888, 0.478, 9.152], [-4.297, 3.025, 8.436], [-4.778, -2.41, 8.436], [-7.641, -2.754, 9.97], [-7.16, 2.681, 9.97], [-5.335, 0.293, 9.916], [-12.814, 0.293, 9.916], [-1.669, 0.529, 9.919], [-9.148, 0.529, 9.919], [-7.137, 0.518, 10.551], [-7.619, -4.917, 10.551], [-9.756, -3.256, 10.812], [-9.275, 2.178, 10.812], [-12.358, -1.282, 10.9], [-4.934, -1.304, 10.872], [-4.722, 1.458, 11.448], [-12.173, 1.452, 11.418], [-9.519, -0.514, 11.57], [-2.06, -0.476, 11.565], [-6.906, 3.262, 11.833], [-7.411, -2.325, 11.861], [-7.486, 0.165, 12.429], [-6.828, 5.575, 12.528], [-11.269, -0.008, 12.33], [-3.81, -0.036, 12.407], [-9.326, -2.254, 12.443], [-8.837, 3.165, 12.427], [-5.082, 3.09, 12.412], [-5.567, -2.391, 12.424], [-11.115, -2.292, 13.091], [-3.64, -2.129, 13.048], [-13.183, -0.618, 13.494], [-5.94, -0.587, 13.322], [-8.8, -3.826, 13.705], [-8.36, 1.653, 13.601], [-8.701, -1.222, 14.068], [-8.196, 4.298, 14.052], [-5.569, 2.118, 14.085], [-5.871, -3.368, 14.099], [-3.526, 0.552, 14.326], [-10.722, 0.608, 14.034], [-11.678, -2.8, 14.842], [-10.966, 2.715, 14.806], [-7.532, -2.67, 14.812], [-7.234, 2.889, 14.853], [-5.439, 0.35, 14.97], [-12.333, 0.321, 15.074], [-1.761, 0.43, 14.915], [-9.073, 0.366, 15.074], [-7.197, -0.023, 15.91], [-7.053, -4.809, 16.222], [-10.404, -3.309, 16.255], [-8.578, 2.216, 16.279], [-12.325, -1.446, 15.977], [-4.839, -1.366, 15.594], [-21.799, 1.506, 17.502], [-18.815, 1.309, 17.616], [-25.64, -1.388, 17.388], [-22.73, -1.232, 17.632], [-19.612, -1.293, 17.501], [-16.7, -1.421, 17.496], [-20.734, 4.234, 17.498], [-23.706, -4.023, 17.428], [-20.769, -3.828, 17.69], [-24.951, 1.349, 17.617], [-22.756, 2.812, 19.806], [-19.779, 2.78, 19.761], [-26.764, 0.021, 19.761], [-23.762, 0.068, 19.798], [-20.771, 0.096, 19.814], [-17.749, 0.064, 19.806], [-14.779, 0.082, 19.83], [-24.74, -2.642, 19.816], [-21.748, -2.63, 19.866], [-18.751, -2.68, 19.875], [-21.765, 1.427, 22.135], [-18.774, 1.427, 22.135], [-25.746, -1.29, 22.135], [-22.754, -1.29, 22.135], [-19.762, -1.29, 22.135], [-16.77, -1.29, 22.135], [-20.777, 4.145, 22.135], [-23.743, -4.008, 22.135], [-20.751, -4.008, 22.135], [-24.757, 1.427, 22.135], [-22.767, 2.786, 24.465], [-19.775, 2.786, 24.465], [-26.747, 0.068, 24.465], [-23.756, 0.068, 24.465], [-20.764, 0.068, 24.465], [-17.772, 0.068, 24.465], [-14.78, 0.068, 24.465], [-24.744, -2.649, 24.465], [-21.752, -2.649, 24.465], [-18.761, -2.649, 24.465]]}, "structure_relaxed_by_DFT": {"cell_angstrom": [[-6.998, 5.435, 0.0], [-7.961, -5.435, 0.0], [0.0, 0.0, 29.965]], "elements": ["O", "O", "O", "O", "O", "O", "Li", "Li", "Li", "Li", "Ta", "Ta", "Ta", "Ta", "O", "O", "O", "O", "O", "O", "O", "O", "O", "O", "O", "O", "Li", "Li", "Li", "Li", "Ta", "Ta", "Ta", "Ta", "O", "O", "O", "O", "O", "O", "O", "O", "O", "O", "O", "O", "Li", "Li", "Li", "Li", "Ta", "Ta", "Ta", "Ta", "O", "O", "O", "O", "O", "O", "O", "O", "O", "O", "O", "O", "Li", "Li", "Li", "Li", "Ta", "Ta", "Ta", "Ta", "O", "O", "O", "O", "O", "O", "Ta", "Ta", "Ta", "Ta", "Ta", "Ta", "Ta", "Ta", "Ta", "Ta", "Ta", "Ta", "Ta", "Ta", "Ta", "Ta", "Ta", "Ta", "Ta", "Ta", "Ta", "Ta", "Ta", "Ta", "Ta", "Ta", "Ta", "Ta", "Ta", "Ta", "Ta", "Ta", "Ta", "Ta", "Ta", "Ta", "Ta", "Ta", "Ta", "Ta"], "positions_angstrom": [[-5.466, 0.146, 5.868], [-12.945, 0.146, 5.868], [-8.052, -0.55, 6.548], [-7.571, 4.885, 6.548], [-7.205, 2.365, 6.185], [-7.687, -3.07, 6.185], [-6.702, -1.518, 5.5], [-6.221, 3.917, 5.5], [-11.514, -0.266, 7.16], [-4.035, -0.266, 7.16], [-8.926, -2.094, 7.436], [-8.445, 3.341, 7.436], [-6.665, 0.72, 7.097], [-7.146, -4.715, 7.097], [-10.702, -1.953, 7.128], [-3.223, -1.953, 7.128], [-13.277, -0.723, 8.332], [-5.798, -0.723, 8.332], [-8.872, -3.904, 8.319], [-8.391, 1.531, 8.319], [-8.604, -1.261, 9.078], [-8.123, 4.174, 9.078], [-5.748, 1.802, 8.541], [-6.229, -3.633, 8.541], [-3.409, 0.478, 9.152], [-10.888, 0.478, 9.152], [-4.297, 3.025, 8.436], [-4.778, -2.41, 8.436], [-7.641, -2.754, 9.97], [-7.16, 2.681, 9.97], [-5.335, 0.293, 9.916], [-12.814, 0.293, 9.916], [-1.669, 0.529, 9.919], [-9.148, 0.529, 9.919], [-7.137, 0.518, 10.551], [-7.619, -4.917, 10.551], [-9.756, -3.256, 10.812], [-9.275, 2.178, 10.812], [-12.349, -1.284, 10.873], [-4.91, -1.306, 10.834], [-4.7, 1.458, 11.42], [-12.167, 1.461, 11.386], [-9.529, -0.509, 11.541], [-2.034, -0.477, 11.551], [-6.894, 3.27, 11.804], [-7.408, -2.313, 11.826], [-7.495, 0.14, 12.471], [-6.898, 5.536, 12.507], [-11.253, 0.014, 12.322], [-3.794, -0.07, 12.366], [-9.308, -2.249, 12.455], [-8.822, 3.128, 12.445], [-5.078, 3.07, 12.393], [-5.57, -2.37, 12.422], [-11.118, -2.244, 13.087], [-3.631, -2.132, 13.021], [-13.197, -0.595, 13.443], [-5.907, -0.589, 13.278], [-8.791, -3.827, 13.686], [-8.331, 1.628, 13.552], [-8.675, -1.204, 14.009], [-8.177, 4.283, 14.04], [-5.562, 2.132, 14.038], [-5.875, -3.37, 14.054], [-3.497, 0.564, 14.206], [-10.71, 0.656, 14.052], [-11.661, -2.813, 14.801], [-10.967, 2.669, 14.764], [-7.522, -2.664, 14.782], [-7.266, 2.83, 14.82], [-5.345, 0.347, 14.964], [-12.354, 0.272, 15.0], [-1.756, 0.431, 14.908], [-9.088, 0.331, 15.134], [-7.16, 0.063, 15.841], [-7.03, -4.81, 16.142], [-10.404, -3.358, 16.138], [-8.686, 2.167, 16.19], [-12.324, -1.448, 15.956], [-4.854, -1.411, 15.528], [-21.818, 1.54, 17.459], [-18.868, 1.347, 17.521], [-25.594, -1.353, 17.324], [-22.698, -1.235, 17.545], [-19.653, -1.255, 17.465], [-16.706, -1.393, 17.495], [-20.764, 4.218, 17.463], [-23.727, -3.989, 17.42], [-20.801, -3.786, 17.614], [-25.004, 1.381, 17.609], [-22.75, 2.843, 19.752], [-19.783, 2.809, 19.691], [-26.726, 0.045, 19.678], [-23.743, 0.081, 19.718], [-20.757, 0.13, 19.732], [-17.735, 0.088, 19.718], [-14.766, 0.1, 19.755], [-24.73, -2.627, 19.726], [-21.751, -2.599, 19.801], [-18.732, -2.624, 19.802], [-21.75, 1.453, 21.984], [-18.758, 1.453, 21.984], [-25.73, -1.264, 21.984], [-22.738, -1.264, 21.984], [-19.746, -1.264, 21.984], [-16.755, -1.264, 21.984], [-20.761, 4.17, 21.984], [-23.727, -3.982, 21.984], [-20.735, -3.982, 21.984], [-24.741, 1.453, 21.984], [-22.751, 2.812, 24.314], [-19.759, 2.812, 24.314], [-26.731, 0.094, 24.314], [-23.74, 0.094, 24.314], [-20.748, 0.094, 24.314], [-17.756, 0.094, 24.314], [-14.764, 0.094, 24.314], [-24.728, -2.623, 24.314], [-21.737, -2.623, 24.314], [-18.745, -2.623, 24.314]]}, "notes_on_the_results": {"warnings": ["The ceramic's top, from which the height is taken, is at its highest O, and 0.24 Å above the bare face's. Of the atoms in its outer 1 Å, 4 of 6 O have risen by 0.14 to 0.44 Å, 1 of 3 Ta has risen by 0.21 Å, 1 of 6 O has sunk by 0.42 Å and 4 of 4 Li have sunk by 0.43 to 0.51 Å. The rest have kept their heights within 0.1 Å.", "The film lies on a reconstruction that, when bare, is 0.25 J/m² above the other. The work to part assumes that the face has time to rebuild as it's bared, and would be 2.52 J/m² if it hadn't. A film that is laid cold may stay on the lower reconstruction, where it takes 2.16 J/m² to part.", "The face's reconstructions come from short searches, so the film or the bare face may prefer yet another.", "To fit the cell, the film's area is enlarged by over 5%. The metal's surface energy is that strained film's. The comparison with measurements used unstrained ones, so it doesn't test this one.", "The work to part, the contact angle and any cap on the work of adhesion are the strained film's too. A thick film or a drop would shed the strain, and its values would need a less strained cell."], "why_null": "work_to_part_by_PET_MAD_J_per_m2 and given_back_as_sides_relax_J_per_m2 weren't calculated for the slabs that give the work to part."}, "run_times": ["search of a film's placings with PET-MAD (120 atoms): 124 s on 16 vCPUs (AMD EPYC).", "r²SCAN+rVV10 relaxation of a slab, 6 runs (40 to 120 atoms): 57 to 604 s each on 16 vCPUs (AMD EPYC, Intel Xeon).", "r²SCAN+rVV10 single point of a bare slab, 2 runs (80 atoms): 32 to 93 s each on 16 vCPUs (AMD EPYC, Intel Xeon).", "r²SCAN+rVV10 single point of a bare film in the DFT code, 2 runs (40 atoms): 57 to 194 s each on 16 vCPUs (AMD EPYC).", "r²SCAN+rVV10 single point of a joined cell, 2 runs (120 atoms): 136 to 387 s each on 16 vCPUs (AMD EPYC, Intel Xeon).", "r²SCAN+rVV10 single point of a crystal (10 atoms): 14 s on 16 vCPUs (Intel Xeon).", "HSE06 single point of a crystal (10 atoms): 11 s on 16 vCPUs (AMD EPYC).", "search of a film's placings with PET-MAD (120 atoms): 364 s on 16 vCPUs (AMD EPYC).", "r²SCAN+rVV10 relaxation of a joined cell (120 atoms): 2,182 s on 16 vCPUs (Intel Xeon).", "r²SCAN+rVV10 relaxation of a bare slab, 2 runs (80 atoms): 684 to 3,277 s each on 16 vCPUs (Intel Xeon).", "r²SCAN+rVV10 relaxation of a bare film in the DFT code, 2 runs (40 atoms): 214 to 2,267 s each on 16 vCPUs (Intel Xeon).", "r²SCAN+rVV10 relaxation of a metal's crystal and slab, 2 runs (8 atoms): 22 to 88 s each on 16 vCPUs (AMD EPYC, Intel Xeon)."]}